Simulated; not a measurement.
{"formula": "Sr2OTe", "space_group": "P4/nmm", "property": "infrared spectrum", "method": {"name": "r²SCAN+rVV10, from the harmonic vibrations at Γ and the Born charges, with the response to a field in r²SCAN", "program": "dft", "known_error": "In our tests of r²SCAN on 200 measured infrared and Raman lines of 41 crystals, half of the frequencies were within 1.6% and nine in ten within 7%, soft ones worst, but no intensity was compared with a measurement."}, "notes": ["By symmetry, the optical modes are 3A1g + B1g + 4Eg, seen in Raman spectra alone; and 3A2u + 3Eu, seen in infrared spectra alone.", "Only a few kinds of bond are examined in naming a mode's motion, so it may also stretch others.", "The lines are at their harmonic, transverse frequencies. Stability away from Γ wasn't calculated. Intensities are areas, averaged over directions and for a mole of the formula as it's written. A relative one has the largest as 100, and is null where symmetry forbids the line. Brackets give the direction of the field that is absorbed. Only the main shares of the kinetic energy are given.", "The values leave out spin–orbit coupling.", "The remaining notes are on the crystal's structure and ground state.", "The gap in r²SCAN+rVV10 is typically 20 to 30% too narrow, by our tests.", "With spin–orbit coupling a gap in r²SCAN+rVV10 is usually too narrow, so it needn't be nearer the real one than the gap without."], "values": {"infrared_active_lines": 6, "strongest_line_cm-1": 285, "its_intensity_km_per_mol": 1012, "total_intensity_km_per_mol": 1954, "highest_polar_longitudinal_frequency_cm-1": 471, "lines": [{"frequency_cm-1": 50, "symmetry": "Eg", "relative_intensity": null, "raman_active": true, "kinetic_energy": "Te 64%, Sr 35%"}, {"frequency_cm-1": 73, "symmetry": "Eu (⊥ c)", "relative_intensity": 3, "raman_active": false, "kinetic_energy": "Sr 70%, Te 26%"}, {"frequency_cm-1": 79, "symmetry": "B1g", "relative_intensity": null, "raman_active": true, "kinetic_energy": "Sr 100%"}, {"frequency_cm-1": 90, "symmetry": "A1g", "relative_intensity": null, "raman_active": true, "kinetic_energy": "Te 99%"}, {"frequency_cm-1": 90, "symmetry": "A2u (∥ c)", "relative_intensity": 8, "raman_active": false, "kinetic_energy": "Te 56%, Sr 43%"}, {"frequency_cm-1": 118, "symmetry": "Eu (⊥ c)", "relative_intensity": 20, "raman_active": false, "kinetic_energy": "Sr 66%, Te 34%"}, {"frequency_cm-1": 120, "symmetry": "Eg", "relative_intensity": null, "raman_active": true, "kinetic_energy": "Sr 64%, Te 36%"}, {"frequency_cm-1": 136, "symmetry": "A1g", "relative_intensity": null, "raman_active": true, "kinetic_energy": "Sr 95%"}, {"frequency_cm-1": 173, "symmetry": "Eg", "relative_intensity": null, "raman_active": true, "kinetic_energy": "Sr 92%"}, {"frequency_cm-1": 177, "symmetry": "A2u (∥ c)", "relative_intensity": 0, "raman_active": false, "kinetic_energy": "Sr 97%"}, {"frequency_cm-1": 285, "symmetry": "Eg", "relative_intensity": null, "raman_active": true, "kinetic_energy": "O 92%", "motion": "stretches Sr–O"}, {"frequency_cm-1": 285, "symmetry": "Eu (⊥ c)", "relative_intensity": 100, "raman_active": false, "kinetic_energy": "O 90%", "motion": "stretches Sr–O"}, {"frequency_cm-1": 392, "symmetry": "A2u (∥ c)", "relative_intensity": 62, "raman_active": false, "kinetic_energy": "O 94%", "motion": "stretches Sr–O"}, {"frequency_cm-1": 402, "symmetry": "A1g", "relative_intensity": null, "raman_active": true, "kinetic_energy": "O 95%", "motion": "stretches Sr–O"}]}, "structure": {"origin_choice": 2, "cell": {"a": 4.76, "c": 9.461}, "sites": [["Sr", "2a", 0.75, 0.25, 0], ["Sr", "2c", 0.25, 0.25, 0.3312], ["O", "2c", 0.25, 0.25, 0.0826], ["Te", "2c", 0.25, 0.25, 0.6928]], "relaxed_in": "r²SCAN+rVV10", "starting_structure": "a calculated one, made by putting other elements into a structure from the Materials Project or the Crystallography Open Database and relaxing it with the learned potential PET-OMat"}, "ground_state": {"method": "r²SCAN+rVV10", "program": "dft", "energy_above_hull_meV_per_atom": 1, "magnetic_order": "none"}, "notes_on_the_results": {"notes": ["The Born charges, as means over directions and each element's atoms, are 2.49 for Sr, −2.79 for O and −2.20 for Te."]}, "run_times": {"this_property": ["r²SCAN+rVV10 finite-difference Γ-point phonons with their ground state (8 atoms, 64 k-points): 24 s on 16 vCPUs (AMD EPYC).", "r²SCAN DFPT permittivity and Born charges with their ground state (8 atoms, 64 k-points, further k-points of its own for the field's response): 31 s on 4 vCPUs (Intel Xeon 6975P-C).", "Together these used 8.5 vCPU-minutes."]}}